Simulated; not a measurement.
{"formula": "La2Se2S", "space_group": "Cmc2_1", "property": "electronic permittivity and Born charges", "method": {"name": "HSE06 perturbation theory, with the ions held, on the structure from r²SCAN+rVV10", "program": "dft", "known_error": "In our tests of HSE06 on 19 crystals without moments, the electronic permittivity was typically 2% from the measured one, and at worst 35% too low."}, "notes": ["The indices and the reflectance, at normal incidence, hold well below the gap and above the vibrations, and the polarisability is by Clausius and Mossotti's relation. A single permittivity is a mean over directions, and the single index and the reflectance follow from the mean electronic permittivity. The principal indices are listed lowest first, and the birefringence is their spread.", "Tensors have x along a and y in the plane of a and b, and a Born tensor is that of the atom at its site's listed position, with a row for each direction of the field. An element's sites are numbered in the structure's order.", "The structure's stability wasn't tested in HSE06.", "The remaining notes are on the crystal's structure and ground state.", "The gap in r²SCAN+rVV10 is typically 20 to 30% too narrow, by our tests."], "caution": "Some of these results are doubtful; see the notes after them.", "values": {"electronic_permittivity": 6.87, "refractive_index": 2.62, "principal_refractive_indices": [2.577, 2.615, 2.674], "birefringence": 0.097, "reflectance_below_the_gap": 0.201, "electronic_polarisability_Å3_per_formula_unit": 22.1, "electronic_permittivity_tensor": [[6.84, 0, 0], [0, 7.15, 0], [0, 0, 6.64]], "born_charges_e": [{"site": "La1", "mean": 4.09, "tensor": [[4.31, 0, 0], [0, 3.76, 0.22], [0, 0.06, 4.18]]}, {"site": "La2", "mean": 3.93, "tensor": [[4.06, 0, 0], [0, 4.43, -0.28], [0, 0.03, 3.3]]}, {"site": "Se1", "mean": -2.7, "tensor": [[-2.76, 0, 0], [0, -3.14, 0.29], [0, 0.11, -2.2]]}, {"site": "Se2", "mean": -2.59, "tensor": [[-2.92, 0, 0], [0, -2.24, 0.3], [0, 0.32, -2.61]]}, {"site": "S", "mean": -2.73, "tensor": [[-2.7, 0, 0], [0, -2.81, -0.75], [0, -0.45, -2.68]]}]}, "structure": {"cell": {"a": 4.279, "b": 17.675, "c": 7.38}, "sites": [["La", "4a", 0, 0.0532, 0], ["La", "4a", 0, 0.3154, 0.029], ["Se", "4a", 0, 0.3082, 0.4695], ["Se", "4a", 0, 0.4671, 0.2047], ["S", "4a", 0, 0.1095, 0.3643]], "relaxed_in": "r²SCAN+rVV10", "starting_structure": "a calculated one from the Alexandria database"}, "ground_state": {"method": "r²SCAN+rVV10", "program": "dft", "energy_above_hull_meV_per_atom": 80, "magnetic_order": "none"}, "notes_on_the_results": {"notes": ["Where the gap without exact exchange is narrow or closed, as it is here, HSE06's electronic permittivity can be far off."]}, "run_times": {"this_property": ["HSE06 single point (10 atoms, 36 k-points): 24 s on 16 vCPUs (AMD EPYC).", "HSE06 DFPT permittivity and Born charges with their ground state (10 atoms, 36 k-points, further k-points of its own for the field's response): 98 s on 32 vCPUs (Intel Xeon).", "Together these used 59 vCPU-minutes."]}}